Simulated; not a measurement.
{"formula": "CdUBr6", "space_group": "C2/m", "property": "refractive index and optical absorption", "method": {"name": "r²SCAN+rVV10 by independent particles, moved to HSE06's gap, without excitons, local fields, phonons or spin–orbit coupling", "program": "dft", "known_error": "We have no test on magnets, and in our tests on 54 other crystals with direct gaps over 1.2 eV, it missed the refractive index measured below the gap by 3% on average."}, "notes": ["Spin–orbit coupling, which is left out, splits a partly filled f shell, and may change the gap and this spectrum markedly.", "The onsets share the error of HSE06's gap. We have no test on such magnets, and in our tests on four magnetic dioxides of actinides HSE06 missed the measured gap by 0.3 eV on average.", "Coordinates of k are in the reciprocal axes of the conventional cell.", "The remaining notes are on the crystal's structure and ground state.", "A partly filled 5f shell has several states in r²SCAN, and a calculation can end in one that is up to 0.1 eV per atom above the lowest, with another gap and another ranking of the magnetic orders.", "The ground state's moments on uranium are the spins alone, without the orbital moments that spin–orbit coupling brings. The real moments on uranium, and their order, may be quite different, or they may vanish.", "r²SCAN puts the filled 5f levels of uranium too high and the empty ones too low, so the real gap may be much wider than r²SCAN's, as it was by 1.5 to 2 eV in our tests of three dioxides.", "r²SCAN+rVV10 can choose the wrong magnetic order, or give one to a crystal that really has none."], "caution": "The crystal's structure or ground state is in some doubt; see the notes after the results.", "structure": {"cell": {"a": 6.729, "b": 11.61, "c": 6.901, "beta": 90.46}, "sites": [["Cd", "2a", 0, 0, 0], ["U", "2c", 0, 0, 0.5], ["Br", "4i", 0.3263, 0, 0.7503], ["Br", "8j", 0.1655, 0.1628, 0.2504]], "relaxed_in": "r²SCAN+rVV10", "starting_structure": "a calculated one from the Alexandria database"}, "values": {"refractive_index_at_long_wavelengths": 1.87, "electronic_permittivity": 3.51, "refractive_index_at_589_nm": 1.92, "refractive_index_at_589_nm_by_polarisation": {"along a": 1.89, "along b": 1.89, "along c": 1.96}, "birefringence_at_long_wavelengths": 0.067, "birefringence_at_589_nm": 0.072, "abbe_number": 28, "onset_of_direct_absorption_at_1_per_μm_eV": 3.17, "onset_above_band_gap_eV": 0.21, "onset_of_direct_absorption_at_10_per_μm_eV": 4.69, "direct_absorption_at_589_nm_per_μm": 0, "efficiency_of_an_ideal_solar_cell_0.5_μm_thick_by_direct_absorption_percent": 1.3}, "ground_state": {"method": "r²SCAN+rVV10", "program": "dft", "energy_above_hull_meV_per_atom": 58, "magnetic_order": "ferromagnetic", "kind_of_order_is_decided_in_this_method": false}, "notes_on_the_results": {"notes": ["Every transition is moved up by 2.03 eV, which makes the least direct gap 3.01 eV, as in HSE06. The band gap in HSE06 is 2.95 eV, and without phonons nothing is absorbed between the two.", "The transition across r²SCAN+rVV10's least direct gap, at the zone-boundary point k = (0, 0, 0.5), is forbidden or nearly so: its Kane energy 2|p|²/m is under 0.01 eV. No transition at that point up to 3.0 eV higher has a mean Kane energy of 1 eV.", "Some polarisation reaches 1 per μm at 3.13 eV, and each has done so by 3.20 eV. But they don't all reach it at once until 4.45 eV.", "Up to 10 eV, the mean ε₂, smoothed by 0.1 eV, has peaks of 2.3 at 5.7 eV and 4.7 at 7.5 eV.", "Sunlight (AM1.5G) offers 2.1 mA/cm² above the band gap of 2.95 eV, of which a film 500 nm thick on a mirror, with no reflection at its front, absorbs 0.5 by direct transitions. With only the radiative loss of a perfect absorber with that gap, a film's efficiency would be 1.3%. That is as uncertain as the absorption near the edge.", "The shift exceeds the gap that it corrects, so the strength of the absorption near the edge is uncertain. Where that absorption is strong, the index is uncertain too, even at long wavelengths. In a magnet one shift for all transitions is crude, and those within an ion's own shell, which colour many such crystals, are missing. Local fields would lower the index and the absorption most for light polarised perpendicular to its chains. With uranium, spin–orbit coupling could lower the edge by anything from almost nothing to about 1.2 eV, and no value from this spectrum is corrected for that. If p, d or f levels of uranium form a band edge, spin–orbit coupling mixes them, which can brighten a weak or forbidden transition, though not one that parity forbids, and can shrink the spread between polarisations. r²SCAN+rVV10 misplaces the f levels of uranium, so the transitions from or to them are unreliable.", "The remaining notes are on the crystal's structure and ground state.", "The crystal's structure is within 0.1 Å of space group P-31m.", "The magnetic order is undecided, since the lowest states are too close to rank with confidence.", "The magnetic order is in doubt, since the runs that ranked the orders may have filled the orbitals differently."]}, "run_times": {"this_property": ["HSE06 single point with band energies, 2 runs (8 atoms, 3×3×3 k-mesh, bands at 6 k-points, spin-polarised): 1.7 to 3.3 min each on 16 vCPUs (Intel Xeon).", "PBEsol+U single point, 2 runs (8 atoms, 12 k-points, spin-polarised): 5 to 24 s each on 4 vCPUs (Intel Xeon).", "PBEsol+U search for the lowest filling of the orbitals (8 atoms, 12 k-points, spin-polarised, light settings): 69 s on 4 vCPUs (Intel Xeon).", "r²SCAN+rVV10 single point with independent-particle optics, 2 runs (8 atoms, 144 k-points, spin-polarised): 1.7 min (1 k-point for the optics, 26 empty bands) and 5.8 min (59 empty bands, k·p interpolation between the k-points) on 16 vCPUs (Intel Xeon).", "Together these used 3.4 vCPU-hours."]}}